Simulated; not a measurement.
{"formula": "NaBaAlF6", "space_group": "Pna2_1", "property": "band gap", "method": {"name": "HSE06, without phonons or spin–orbit coupling, but for the values that name the coupling", "program": "dft"}, "values": {"band_gap_eV": 9.48, "gap_type": "direct", "valence_top_at": "Γ", "conduction_bottom_at": "Γ", "least_direct_gap_eV": 9.48, "band_gap_with_spin_orbit_eV": 9.48}, "structure": {"cell": {"a": 18.581, "b": 5.417, "c": 9.885}, "sites": [["Na", "4a", 0.0669, 0.2352, 0], ["Na", "4a", 0.1855, 0.742, 0.1007], ["Ba", "4a", 0.1102, 0.7406, 0.7346], ["Ba", "4a", 0.139, 0.2342, 0.3664], ["Al", "4a", 0.0076, 0.7277, 0.1253], ["Al", "4a", 0.2429, 0.2537, 0.9747], ["F", "4a", 0.0309, 0.0129, 0.5341], ["F", "4a", 0.0371, 0.4498, 0.2111], ["F", "4a", 0.054, 0.2157, 0.7632], ["F", "4a", 0.0578, 0.4677, 0.5394], ["F", "4a", 0.0697, 0.6613, 0.9876], ["F", "4a", 0.0764, 0.9241, 0.1924], ["F", "4a", 0.1759, 0.0509, 0.9076], ["F", "4a", 0.1803, 0.3148, 0.1126], ["F", "4a", 0.1946, 0.7035, 0.3375], ["F", "4a", 0.1938, 0.9591, 0.5604], ["F", "4a", 0.2112, 0.5272, 0.888], ["F", "4a", 0.217, 0.4991, 0.5663]], "relaxed_in": "r²SCAN", "starting_structure": "a measured one from the Crystallography Open Database"}, "ground_state": {"method": "r²SCAN", "program": "dft", "energy_above_hull_meV_per_atom": 2, "band_gap_eV": 8.11, "magnetic_order": "none"}, "notes_on_the_results": {"notes": ["Spin–orbit coupling doesn't change the gap in r²SCAN on this structure, and so is taken not to change HSE06's."], "on_the_method": {"known_error": "In our tests on 19 halides to which it gave over 6 eV, HSE06 was 2 eV narrower than the measured gap on average."}}, "run_times": {"this_property": ["HSE06 single point with band energies (72 atoms, 6 k-points, bands at 6 k-points): 64 s on 32 vCPUs (AMD EPYC).", "r²SCAN+SOC single point with band energies (72 atoms, 12 k-points, with a search for the band edges over many further k-points): 15 min on 16 vCPUs (Intel Xeon).", "Together these used 4.5 vCPU-hours.", "Of these, the runs added for a study of the band edges with spin–orbit coupling (methods run: r²SCAN+SOC) used 4.0 vCPU-hours.", "A calculation may also rest on runs that weren't added for it."]}}